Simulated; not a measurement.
{"formula": "Li2SnTeO6", "space_group": "Pnn2", "property": "Seebeck coefficient against doping and temperature", "of": {"carriers": "holes"}, "method": {"name": "Boltzmann equation at a constant relaxation time, on HSE06's bands with spin–orbit coupling, as our own script fitted them to its levels and r²SCAN's", "program": "The DFT code and BoltzTraP2 26.3.1", "known_error": "In our only tests with gaps over 1 eV in r²SCAN, on three oxides and TiCoSb, whose gaps reach 2.2 eV, it fell short of all 14 measured coefficients, typically by a third. Our checks add no k-points between the lines that a note describes, so a value can occasionally be off by several times what they show, above all where many bands cross near an edge, as in a supercell."}, "notes": ["Each mass is that of one parabolic band with as many holes and the same conductivity or Seebeck coefficient.", "The values without an axis are for grains of all orientations side by side.", "While one sign of carrier conducts, the coefficient depends on how the relaxation time changes with energy, and not on its length. The second set of values has scattering in proportion to the density of states, which in doped crystals missed measurements by more, nearly always falling short, and sometimes had the wrong sign.", "Doping only moves the Fermi level in the static crystal's bands, which is crude at 10²¹ per cm³. Phonon drag and polarons are left out, and whether the crystal can be so doped or so heated isn't calculated.", "The remaining notes are on the crystal's structure and ground state.", "The gap in r²SCAN is typically 20 to 30% too narrow, by our tests."], "caution": "Some of these results are doubtful; see the notes after them.", "structure": {"cell": {"a": 4.915, "b": 5.208, "c": 8.541}, "sites": [["Li", "2a", 0, 0, 0], ["Li", "2b", 0, 0.5, 0.3814], ["Sn", "2a", 0, 0, 0.5929], ["Te", "2b", 0, 0.5, 0.7837], ["O", "4c", 0.208, 0.1886, 0.7765], ["O", "4c", 0.2069, 0.6615, 0.6152], ["O", "4c", 0.266, 0.1601, 0.4362]], "relaxed_in": "r²SCAN", "starting_structure": "a measured one from the Crystallography Open Database"}, "values": {"net_doping_per_cm3": [1e+18, 1e+19, 1e+20, 1e+21], "seebeck_coefficient_microvolt_per_K": {"300 K": [649, 451, 257, 97], "600 K": [742, 543, 346, 162], "900 K": [791, 593, 395, 202]}, "seebeck_coefficient_with_scattering_by_density_of_states_microvolt_per_K": {"300 K": [598, 400, 207, 48], "600 K": [680, 482, 285, 98], "900 K": [732, 533, 335, 142]}, "seebeck_coefficient_by_axis_microvolt_per_K": {"a": {"300 K": [649, 451, 258, 100], "600 K": [750, 552, 355, 174], "900 K": [802, 604, 406, 214]}, "b": {"300 K": [null, null, null, 96], "600 K": [739, 541, 343, 154], "900 K": [805, 607, 410, 222]}, "c": {"300 K": [648, 450, 256, 96], "600 K": [740, 541, 344, 159], "900 K": [786, 588, 390, 196]}}, "conductivity_over_relaxation_time_1e18_per_ohm_m_s": {"300 K": [0.011, 0.11, 1.1, 9.2], "600 K": [0.0084, 0.084, 0.83, 7.3], "900 K": [0.0061, 0.061, 0.6, 5.4]}, "conductivity_over_relaxation_time_by_axis_1e18_per_ohm_m_s": {"a": {"300 K": [0.0058, 0.058, 0.57, 5.0], "600 K": [0.0047, 0.047, 0.47, 4.2], "900 K": [0.0036, 0.036, 0.36, 3.3]}, "b": {"300 K": [null, null, null, 3.2], "600 K": [0.0027, 0.027, 0.27, 2.3], "900 K": [0.002, 0.02, 0.2, 1.8]}, "c": {"300 K": [0.023, 0.23, 2.3, 19], "600 K": [0.018, 0.18, 1.8, 15], "900 K": [0.013, 0.13, 1.3, 11]}}, "fermi_level_below_the_valence_band_top_eV": {"300 K": [-0.13, -0.07, -0.01, 0.09], "600 K": [-0.33, -0.21, -0.09, 0.06], "900 K": [-0.55, -0.37, -0.19, 0.0]}, "conductivity_mass_in_electron_masses": {"300 K": [2.6, 2.6, 2.7, 3.1], "600 K": [3.3, 3.3, 3.4, 3.9], "900 K": [4.6, 4.6, 4.7, 5.2]}, "seebeck_mass_in_electron_masses": {"300 K": [3.3, 3.3, 3.4, 3.5], "600 K": [3.4, 3.4, 3.4, 3.4], "900 K": [3.3, 3.3, 3.3, 3.3]}, "highest_power_factor_over_relaxation_time_1e10_W_per_m_K2_s": {"300 K": 9.3, "600 K": 19, "900 K": 22}, "doping_at_that_power_factor_per_cm3": {"300 K": 4e+20, "600 K": 9e+20, "900 K": 1e+21}, "seebeck_coefficient_at_that_power_factor_microvolt_per_K": {"300 K": 144, "600 K": 170, "900 K": 202}, "gap_of_these_bands_eV": 4.21}, "ground_state": {"method": "r²SCAN", "program": "dft", "energy_above_hull_meV_per_atom": 0, "magnetic_order": "none"}, "notes_on_the_results": {"notes": ["The bands are r²SCAN's, corrected by a fit to HSE06's own levels at 38 k-points. Near the edges the fit misses a point that is left out of it by about 4 meV, on average.", "The bands have a gap of 4.21 eV, against a gap of 3.09 eV in r²SCAN with spin–orbit coupling.", "Within 0.3 eV of their top, the valence bands have maxima at Γ (one valley), at a point near k = (0, 0.25, 0) (2 valleys, 0.17 eV lower), at the zone-boundary point k = (0, 0.5, 0) (one valley, in one spin–orbit branch, 0.18 eV lower) and at the zone-boundary point k = (0.5, 0, 0) (one valley, 0.26 eV lower). Here k is in the reciprocal axes of the conventional cell. Valleys with a barrier of under 15 meV between them count as one. Where the coupling parts the spins, a valley that is named for a point may lie beside it. Where two bands cross, the interpolation can make the crossing look like a valley.", "The sums count the calculated bands' states within 1.2 eV of the band edges, with BoltzTraP2's limit on the Fermi function's argument (fd._FD_XMAX) set to 60. For the second set, our script finds the mean squared velocity at each energy in bins of 0.005 meV, on up to eight randomly shifted k-meshes.", "BoltzTraP2 interpolated the bands from 372 k-points that symmetry leaves distinct, and misses further points near the edges by about 1 meV. The crystal's lattice planes lie up to 8.5 Å apart, so each k-point near a band edge was put on a line of 12 across the zone, at right angles to those planes. As a check, the sums were repeated with lines of half as many, and with a Fourier series that is smoother from one line to the next, each time with other random shifts. That changes the given tables of Seebeck coefficients and conductivities by 5% or less, with a coefficient's size taken as at least 86 μV/K and at most 500. Any that it changes by over 5%, or doesn't give, is null, as is an axis's coefficient wherever its conductivity is. So is any mass or power factor that rests on one, or itself changes by over 10%, or whose best doping isn't settled.", "The highest power factor is sought among the dopings of 10¹⁷ to 10²¹ per cm³ that give the coefficient the carriers' own sign, and leave the Fermi level within 0.5 eV of the gap. At 900 K it is still rising at one of those limits.", "The remaining notes are on the crystal's structure and ground state.", "The crystal's relaxation moved far from the starting structure."]}, "run_times": {"this_property": ["r²SCAN+SOC single point with band energies, 5 runs (20 atoms, 48 k-points): from 15 s (bands at 8 k-points) to 30 s (bands at 42 k-points) on 16 vCPUs (AMD EPYC), summing to 1.8 min.", "Gaussian-process model of a hybrid's correction to the bands, 3 runs: 1 to 3 s each on 4 vCPUs (Intel Xeon), summing to 6 s.", "HSE06+SOC single point with band energies, 2 runs (20 atoms, 18 k-points, light settings): 2.4 min (bands at 12 k-points) and 3.5 min (bands at 18 k-points) on 16 vCPUs (AMD EPYC).", "r²SCAN+SOC single point with band energies, 3 runs (20 atoms, 48 k-points): from 96 s (bands at 87 k-points) to 5.6 min (bands at 88 k-points) on 16 vCPUs (Intel Xeon), summing to 12 min.", "BoltzTraP2, band interpolation and Boltzmann transport, 3 runs (20 atoms, 26 bands): from 33 s (372 irreducible k-points) to 43 s (242 irreducible k-points) on 4 vCPUs (AMD EPYC), summing to 1.9 min.", "BoltzTraP2, band interpolation and search for valleys (20 atoms, 26 bands, 115 irreducible k-points): 3 s on 4 vCPUs (AMD EPYC).", "Together these used 5.5 vCPU-hours."]}}